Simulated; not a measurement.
{"step": "Zr(Cp)* + H* → Zr* + CpH*", "abbreviations": {"CpH": "cyclopentadiene, C5H6", "Cp": "cyclopentadienyl, C5H5"}, "face": "D0₂₃-ZrAl₃(110)", "about": "Part of a network of reactions for the thermal atomic layer deposition of ZrAl3 on itself. The slab was cut from the crystal at rev-vdW-DF2's lattice (a = 4.007, c = 17.296 Å), and is 8.6 Å thick, with its lowest 57% of atoms held and Al outermost. In rev-vdW-DF2 it had the lowest surface energy of 26 endings of 5 low-index faces that aren't polar, each in its smallest cell, at chemical potentials midway between those of the film's equilibria with its two neighbouring solids. In rev-vdW-DF2's tests of this slab with Cl, CO and an adatom, a finer k-mesh than the energies' moved an energy of adsorption by up to 0.03 eV (1.9%), a wider cell (where the site was the same) by 0.01 eV (0.7%), and more held layers by 0.05 eV (3.6%), where the percentages are of those energies' mean size. The film is taken to be this form of the crystal, though it may grow in another, or be amorphous.", "method": "Plane-wave PAW DFT in our DFT code. rev-vdW-DF2 made the structures and vibrations, from starts that learned potentials proposed, and r²SCAN+rVV10, optB88-vdW and RPBE are single points on those structures. optB88-vdW is close kin to rev-vdW-DF2, so their agreement shows little, and RPBE has no dispersion, so it binds large fragments too weakly. A star marks what is adsorbed. Each fragment is alone in its cell on a clean face, where a film that grows is crowded and rough. Energies are electronic, with no zero-point energy unless they say so. The slab is Al66Zr18, with its lowest 48 atoms held, in a cell of 1.47 nm² by 27.5 Å, with a dipole correction. Its k-mesh is 2×2 shifted for structures and 3×3 shifted for energies, which are extrapolated from a Gaussian smearing of 0.2 eV. Each energy had a search for lower electronic states. rev-vdW-DF2's also tested for a magnet, and the other methods have spin only where it found one. Wavenumbers are with the slab held still, so by the reduced mass the stretch of a bond to one of its atoms is too low, by up to about half where that atom is much the lighter. Reactants and products are each at their lowest found, and apart, from runs that aren't among those timed here. Atoms count as bonded within 1.22 times the sum of their covalent radii plus 0.1 Å, and hollows of different stacking aren't told apart.", "search": "The learned potential PET-MAD began 64 scans, and refined the lowest. Another learned potential climbed from 32 copies of the lowest tops. DFT tried 1 of the lowest paths, and a lower one may exist. Moves between sites and conformers are taken to be faster than the step. One calculator jumped between all these structures, which is the likely cause of any warning on its trajectory's energy.", "known_errors": ["Against 15 barriers of small molecules on Ru, Rh, Ir and NiAl, derived from measurements (three are those of functionals that match molecular beams, one of them RPBE), the mean absolute error was 0.41 eV (46% of the mean size) in rev-vdW-DF2, 0.50 (55%) in r²SCAN+rVV10, 0.35 (39%) in optB88-vdW and 0.16 (18%) in RPBE. On average rev-vdW-DF2 put the 7 from the gas 0.56 eV (77%) too low, the 5 splittings on the surface 0.29 eV (31%) too low and the 3 recombinations 0.28 eV (22%) too high. In rev-vdW-DF2, 29 differences between them of over 0.2 eV (0.87 on average) were 58% off, and 86% had the right sign. So rev-vdW-DF2 missed our pass mark (0.2 eV and 25%, with differences under 50% off and 85% right in sign). RPBE met it. Trends between faces are barely tested. No measured case had a halogen, a precursor or a large ligand, or was on Mo or a silicide.", "In all 26 whole reactions that were checked against tabulated enthalpies (of metal halides, carbonyls and RuO₄), all four methods put the way from the gaseous precursor to the film too far uphill, by a mean 1.6 to 1.9 eV a molecule (47% to 57% of the mean size). Their spread doesn't show this error, and how it's shared among the steps is unknown.", "A random 162 steps were searched again on PET-MAD alone, about three times as hard and from another seed. In rev-vdW-DF2 its top was over 0.1 eV lower (about 14% of a typical barrier) in 24, and that much higher in 11. Only 10 of the lower ones were converged saddles that lead to the products, and those were at most 0.5 eV lower.", "As a test of the program alone, VASP made r²SCAN+rVV10 single points on the same structures for 1099 steps of smaller fragments without spin. Its barriers differed from our DFT code's by a mean 0.004 eV (0.6% of their mean size), and by at most 0.03."], "outcome": "On the lowest proposed path DFT couldn't converge this step's saddle, so the barrier is only an estimate, which may be too high or too low. The top is no stationary point: DFT relaxed it with its reacting coordinates held where PET-MAD's path was highest, and with springs on any other bond within the adsorbate that was about to part. ", "reaction_energy_eV": {"rev-vdW-DF2": 2.18, "r²SCAN+rVV10": 2.34, "optB88-vdW": 2.15, "RPBE": 2.21, "range": "0.19 eV, 9% of their mean size (0.19 eV without RPBE)", "signs": "agree"}, "in_rev-vdW-DF2": {"apart": {"Zr(Cp)*": "Zr to 5 Al", "H*": "H to 2 Al", "Zr*": "Zr to 5 Al and 2 Zr", "CpH*": "C to 1 Al (×2)"}, "at_the_top": {"bonds_to_the_slab_Å": {"Zr1–Zr(s)": [2.79], "Zr1–Al(s)": [2.83, 2.86, 2.91, 2.95], "C4–Al(s)": [2.4]}, "own_bonds_Å": {"C2–C4": 1.52, "C4–C6": 1.4, "C6–C8": 1.44, "C2–C10": 1.5, "C8–C10": 1.37, "Zr1–H12": 2.29, "C2–H12": 1.14}, "bader_charge_e": 0.17, "bader_charges_e": {"Zr1": 0.57, "C2": -0.02, "C4": -0.31, "C6": -0.08, "C8": -0.03, "C10": -0.08}, "work_function_eV": {"clean": 4.21, "with_it": 3.62}, "d_band_centre_of_the_bonded_atoms_when_clean_eV": 1.24, "largest_move_of_a_slab_atom_Å": 0.17, "wavenumbers_cm-1": "30i 45 64 83 95 120 126 166 199 280 517 656 695 762 793 807 845 889 909 960 1030 1050 1084 1112 1214 1256 1279 1360 1374 1493 2329 2915 3081 3100 3106 3124"}}, "notes_on_the_results": {"doubts": ["The minimum just before the top, with the reactants side by side, lies 0.27 eV below them apart, so the barrier from there is that much higher."]}, "run_times": ["a search for a fragment's poses with the learned potential PET-MAD (95 atoms): 631 s on 16 vCPUs (AMD EPYC).", "a search for a step's saddles with the learned potential PET-MAD (96 atoms): 3,395 s on 16 vCPUs (Intel Xeon).", "rev-vdW-DF2 search for a saddle and its ends in our DFT code, with the learned potential PET-MAD choosing the steps (96 atoms): 2,381 s on 16 vCPUs (Intel Xeon).", "rev-vdW-DF2 relaxation of a slab in our DFT code (84 atoms): 34 s on 16 vCPUs (Intel Xeon).", "rev-vdW-DF2 single point on a slab in our DFT code, with a search for lower electronic states, 3 runs (84 to 96 atoms): 20 to 343 s each on 16 vCPUs (AMD EPYC).", "r²SCAN+rVV10 single point on a slab in our DFT code, with a search for lower electronic states, 2 runs (84 to 96 atoms): 112 to 287 s each on 16 vCPUs (AMD EPYC, Intel Xeon).", "optB88-vdW single point on a slab in our DFT code, with a search for lower electronic states, 2 runs (84 to 96 atoms): 71 to 78 s each on 16 vCPUs (AMD EPYC, Intel Xeon).", "RPBE single point on a slab in our DFT code, with a search for lower electronic states, 2 runs (84 to 96 atoms): 30 to 64 s each on 16 vCPUs (AMD EPYC, Intel Xeon).", "searches for saddles and their ends with a learned potential, and not DFT (96 atoms): 21 s on one shared H100.", "rev-vdW-DF2 force constants of an adsorbate by finite differences in our DFT code, 2 runs (96 atoms): 691 to 1,444 s each on 16 vCPUs (AMD EPYC, Intel Xeon)."]}